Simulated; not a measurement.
{"formula": "LuAlO3", "space_group": "Pnma", "property": "surface energy and band edges", "of": {"face": "(1 0 0)", "termination": "2 O, with Lu at 0.73 Å beneath it as cut"}, "method": {"name": "r²SCAN on a slab, with HSE06 for the band edges that are marked so", "program": "dft", "known_error": "In our tests on ten faces, ionisation energies were on average 0.4 eV off in HSE06 and 0.8 in r²SCAN, and up to 1.1 and 1.7 too low (MgO), and seven faces' affinities 0.3 and 0.4 eV off on average, and up to 0.9 and 1.2; the surface energy is untested."}, "notes": ["The band edges are the crystal's own, and leave out the face's states in the gap.", "The cut breaks 16.1 Lu–O (2.25 to 2.41 Å) and 10.7 Al–O (1.93 Å) bonds per nm², for the two new faces together.", "The slab is bare and stoichiometric. A learned potential (PET-OMat) chose its cut and starting positions, from which r²SCAN relaxed it, with its middle held. A reconstruction may have been missed.", "The remaining notes are on the crystal's structure and ground state.", "The gap in r²SCAN is typically 20 to 30% too narrow, by our tests."], "caution": "Some of these results are doubtful; see the notes after them.", "structure": {"cell": {"a": 5.33, "b": 7.307, "c": 5.094}, "sites": [["Lu", "4c", 0.0632, 0.25, 0.484], ["Al", "4a", 0, 0, 0], ["O", "4c", 0.471, 0.25, 0.5971], ["O", "8d", 0.2007, 0.5504, 0.6992]], "relaxed_in": "r²SCAN", "starting_structure": "a calculated one from the Materials Project", "slab": {"atoms": 60, "thickness_A": 16.0, "surface_cell": {"a": 5.09, "b": 7.31, "gamma": 90.0}}}, "values": {"surface_energy_J_per_m2": 1.77, "ionisation_energy_eV": 7.08, "electron_affinity_eV": 0.3, "ionisation_energy_hse06_eV": 7.8, "electron_affinity_hse06_eV": 0.04, "gap_at_face_eV": 3.95, "filled_surface_states_above_valence_top_eV": 0.5, "empty_surface_states_below_conduction_bottom_eV": 2.33, "tensile_surface_stress_averaged_over_directions_N_per_m": 1.5, "outer_atoms_move_out_from_slab_middle_A": {"O": -0.18}}, "ground_state": {"method": "r²SCAN", "program": "dft", "energy_above_hull_meV_per_atom": 8, "magnetic_order": "none"}, "notes_on_the_results": {"notes": ["The gap is wider than any in our tests, so the band edges may be off by more than in those.", "The remaining notes are on the crystal's structure and ground state.", "Learned potentials relaxed some other structures of this formula and put them higher, and DFT didn't calculate them, so one may still be lower."]}, "run_times": {"this_property": ["The learned potential PET-OMat, first guess at the structure, which DFT may not use (20 atoms): 8 s on 4 vCPUs (AMD EPYC).", "The learned potential PET-OMat, screening and relaxations of candidate slabs, 5 runs: from 1.8 min (at most 128 atoms, 1 face) to 8.1 min (at most 128 atoms, 12 faces) on 16 vCPUs, summing to 19 min.", "r²SCAN relaxation in a fixed cell, 8 runs (cell with vacuum): from 21 s (40 atoms, 12 k-points, 5 steps) to 2.0 min (120 atoms, 9 k-points, 6 steps) on 16 vCPUs (AMD EPYC), summing to 6.4 min.", "r²SCAN single point, 6 runs: from 12 s (20 atoms, 4×4×4 k-mesh) to 48 s (40 atoms, 12 k-points, cell with vacuum) on 4 vCPUs (AMD EPYC), summing to 3.1 min.", "r²SCAN single point, 11 runs: from 19 s (80 atoms, 4 k-points, cell with vacuum) to 78 s (60 atoms, 121 k-points, cell with vacuum) on 16 vCPUs (AMD EPYC), summing to 6.5 min.", "r²SCAN single point, 2 runs (20 atoms, 60 k-points): 9 to 33 s each on 4 vCPUs (AMD EPYC).", "r²SCAN single point with band energies, 4 runs (cell with vacuum): from 51 s (60 atoms, 12 k-points, bands at 22 k-points) to 3.1 min (120 atoms, 9 k-points, bands at 20 k-points) on 16 vCPUs (AMD EPYC), summing to 6.8 min.", "r²SCAN single point with band energies, 2 runs (20 atoms, bands at 1 k-point): 5 s (36 k-points) and 8 s (32 k-points) on 4 vCPUs (Intel Xeon 6975P-C).", "HSE06 single point with band energies (20 atoms, 36 k-points, bands at 4 k-points): 19 s on 16 vCPUs (AMD EPYC).", "HSE06 single point, 4 runs (cell with vacuum): from 61 s (40 atoms, 6 k-points) to 2.0 min (60 atoms, 6 k-points) on 16 vCPUs (AMD EPYC), summing to 6.2 min.", "Together these used 12 vCPU-hours.", "These runs were for 5 cuts of its faces together."]}}